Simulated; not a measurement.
{"conductor": "CoSi2 (fluorite)", "boundary": "Σ11 (113)[1-10] symmetric tilt boundary", "disorientation_deg": 50.5, "guest": "Ag in place of Si", "series": ["The resistance that guests add to the Σ11 (113)[1-10] symmetric tilt boundary of CoSi2 (fluorite)", "The resistance that Ag adds to conductors' grain boundaries"], "method": "Landauer transmission at zero bias between two semi-infinite perfect crystals, from plane-wave PAW DFT in our DFT code, in r²SCAN, PBEsol and LAK (the meta-GGA of Lebeda, Aschebrock and Kümmel), all on one structure. The junction's potential comes from a slab of 181 atoms, with about 15 Å or more of each crystal, k-points that span 38 Å or more, a Gaussian smearing of 0.1 eV and no search for lower electronic states. Each crystal's potential comes from a bulk run of its own. The plane waves fade out smoothly around 510 eV in r²SCAN, 390 eV in PBEsol and 570 eV in LAK. The conductance per area, G, is averaged over the electrons' energies at 300 K, with the atoms at rest, and is summed over 410 inequivalent k-points in r²SCAN, which the program refined. With G₁ and G₂ the perfect crystals' ballistic conductances, the specific resistance is 1/G − (1/G₁ + 1/G₂)/2, a formula that takes the arriving electrons' directions to be randomised. 1 fΩ m² is 10⁻¹⁵ Ω m². Those sizes and methods are of the cell with 2.13 guests per nm². The clean boundary has the same cutoffs, in its own repeat.", "structure_found_by": "The clean boundary is flat, ordered and at 0 K. 2,272 trials on interatomic potentials, ranked by the learned potential PET-MAD, proposed its forms, at the crystal's own composition. r²SCAN relaxed the best in a periodic bicrystal, whose boundaries are about 12 Å apart, and this is the lowest that ended soundly, or the simplest that ties with it. It was then set between two perfect crystals at r²SCAN's lattice, which were held at the offset of that bicrystal's grains, and r²SCAN relaxed the 18 Å between them again, in a slab with about 7 Å or more of each. At 1.07 guests per nm², a learned potential proposed the guest's sites, r²SCAN relaxed 9 of them, and the lowest sound one was taken. Each denser cell starts from that site in a smaller repeat, with no new search, so it needn't be the lowest form at its coverage, and whether it would form wasn't calculated. Every cell was relaxed as a bicrystal with guests at one of its two boundaries, whose grains could part and slide, and then between perfect crystals as the clean one was. The guests are an ordered array, and not a random one. The dilute guest had no moment over 0.1 μB, so no cell has spin.", "tests": "On 15 ordered grain boundaries in 11 conductors, 25 Å of each crystal in the slab changed the resistance by at most 0.5%. Relaxing a region about 10 Å thicker around each of those boundaries changed its resistance by at most 2%. As a second code, SIESTA with TBtrans repeated 200 of our smaller ordered boundaries in PBEsol, on the same structures and by the same formula. Of those, 95 had a guest, and 183 were drawn at random. It gave no result on 2 more. Our DFT code's whole resistance differed from SIESTA's by a median 1.3%, and by at most 20%. In seven null tests, in which the guest was the host's own atom in a shaken supercell, the resistance came within 1.5% of the clean boundary's, and our margin for a real change is twice that. Without the refined run, what the guests add in the main method moved by a median 0.2% of the clean boundary's resistance, and by at most 3%, in 51 cells of 19 cases. A null test at copper's coherent twin was then 3.6% off, so without that run the margin is 7% at a boundary that reflects under a tenth.", "lab_check": "We found no usable measurement of what a known amount of an impurity adds to a boundary's resistance. On elemental metals' clean boundaries this method missed its lab check, as in earlier studies, since real polycrystals resisted up to several times as much.", "the_dilute_site": {"about": "In r²SCAN, PBEsol and RPBE, on r²SCAN's structures, scaled to each method's lattice, at a fixed length and at 0 K. A negative energy favours the boundary over the guest's lowest such site in the bulk. In 20 tests, twice the area moved such an energy by about 0.04 eV on average (3 to 6% of the mean size), and by 0.2 eV at most. The lab check above isn't of these energies.", "sort": "in place of Si", "distance_from_the_boundary's_plane_A": 0.13, "segregation_energy_eV": {"r²SCAN": -1.53, "PBEsol": -1.36, "RPBE": -1.34}}, "by_coverage": [{"guests_per_nm2": 1.07, "guests'_spacing_along_their_rows_and_between_those_A": [8.4, 11.1], "doubts": ["Some of these results are doubtful; see the notes after them."], "results": {"r²SCAN": {"specific_resistance_fOhm_m2": 2.11, "conductance_per_fOhm_m2": 0.2982, "perfect_crystal's_ballistic_conductance_per_fOhm_m2": 0.802, "percent_of_channels_reflected": 62.8, "program's_estimate_of_the_k_sum's_error_in_the_conductance_percent": 0.6}, "PBEsol": {"specific_resistance_fOhm_m2": 1.98, "conductance_per_fOhm_m2": 0.3114, "perfect_crystal's_ballistic_conductance_per_fOhm_m2": 0.811, "percent_of_channels_reflected": 61.6, "program's_estimate_of_the_k_sum's_error_in_the_conductance_percent": 0.6}, "LAK": {"specific_resistance_fOhm_m2": 2.24, "conductance_per_fOhm_m2": 0.2857, "perfect_crystal's_ballistic_conductance_per_fOhm_m2": 0.794, "percent_of_channels_reflected": 64.0, "program's_estimate_of_the_k_sum's_error_in_the_conductance_percent": 0.6}}, "clean_boundary's_specific_resistance_fOhm_m2": {"r²SCAN": 1.99, "PBEsol": 1.87, "LAK": 2.06}, "added_resistance_fOhm_m2": {"r²SCAN": 0.12, "PBEsol": 0.11, "LAK": 0.18}, "added_as_percent_of_the_clean": {"r²SCAN": 6, "PBEsol": 6, "LAK": 9}, "agreement": "All 3 methods with a value have it raise the resistance, by 6% to 9%.", "in_r²SCAN": {"guest's_neighbours_within_1.25_times_its_shortest_bonds_A": {"Si": [2.47, 2.68, 2.7, 2.81, 2.95, 2.98], "Co": [2.58, 2.61, 2.63, 2.7]}, "widening_over_the_clean_boundary_A": 0.06, "grains'_slide_from_the_start_A": 0.02, "largest_change_in_a_distance_under_3.5_A_from_the_start_A": 0.04, "guest's_Bader_charge_e": "left out, as the program doubted its basins"}, "notes_on_the_results": {"doubts": ["In r²SCAN and PBEsol and LAK this cell or the clean one lacks the second, refined self-consistent run, so their difference is less sure."]}}, {"guests_per_nm2": 2.13, "guests'_spacing_along_their_rows_and_between_those_A": [6.5, 7.2], "doubts": ["Some of these results are doubtful; see the notes after them."], "results": {"r²SCAN": {"specific_resistance_fOhm_m2": 1.84, "conductance_per_fOhm_m2": 0.3239, "perfect_crystal's_ballistic_conductance_per_fOhm_m2": 0.802, "percent_of_channels_reflected": 59.6, "program's_estimate_of_the_k_sum's_error_in_the_conductance_percent": 0.7}, "PBEsol": {"specific_resistance_fOhm_m2": 1.77, "conductance_per_fOhm_m2": 0.3333, "perfect_crystal's_ballistic_conductance_per_fOhm_m2": 0.81, "percent_of_channels_reflected": 58.8, "program's_estimate_of_the_k_sum's_error_in_the_conductance_percent": 0.6}, "LAK": {"specific_resistance_fOhm_m2": 1.91, "conductance_per_fOhm_m2": 0.3154, "perfect_crystal's_ballistic_conductance_per_fOhm_m2": 0.796, "percent_of_channels_reflected": 60.4, "program's_estimate_of_the_k_sum's_error_in_the_conductance_percent": 0.6}}, "clean_boundary's_specific_resistance_fOhm_m2": {"r²SCAN": 1.99, "PBEsol": 1.87, "LAK": 2.06}, "added_resistance_fOhm_m2": {"r²SCAN": -0.15, "PBEsol": -0.11, "LAK": -0.15}, "added_as_percent_of_the_clean": {"r²SCAN": -7, "PBEsol": -6, "LAK": -7}, "agreement": "All 3 methods with a value have it lower the resistance, by 6% to 7%.", "in_r²SCAN": {"guest's_neighbours_within_1.25_times_its_shortest_bonds_A": {"Si": [2.48, 2.67, 2.72, 2.85, 2.93, 2.97], "Co": [2.56, 2.61, 2.62, 2.7]}, "widening_over_the_clean_boundary_A": 0.13, "grains'_slide_from_the_start_A": 0.03, "largest_change_in_a_distance_under_3.5_A_from_the_start_A": 0.38, "guest's_Bader_charge_e": -0.13}, "notes_on_the_results": {"doubts": ["In r²SCAN and PBEsol and LAK this cell or the clean one lacks the second, refined self-consistent run, so their difference is less sure."]}}], "the_boundary": {"about": "In r²SCAN, for the clean boundary in the periodic bicrystal. A bond joins unlike atoms within 2.88 Å. An atom is disturbed if its neighbours lie, as a root mean square, over a tenth of the shortest bond from their places in either grain.", "lattice_constants_A": [5.316, 5.316, 5.316], "energy_J_m2": 1.024, "excess_volume_A3_per_A2": 0.06, "repeat's_area_A2": 46.9, "the_boundary's_plane_is": "no mirror or glide plane", "disturbed_atoms_per_nm2": 44.8, "net_bonds_missing_per_nm2": -2.1, "shortest_distances_A": {"bicrystal": {"Co–Co": 2.54, "Co–Si": 2.19, "Si–Si": 2.24}, "bulk": {"Co–Co": 3.76, "Co–Si": 2.3, "Si–Si": 2.66}}}, "structure_at_2.13_guests_per_nm2": {"guest's_place_among_the_atoms_between_counted_from_0": 36, "repeat_in_the_plane_A": [[7.5173, 0.0, 0.0], [1.8793, 6.233, 0.0]], "lower_crystal": {"fills_the_heights_below_A": 2.803, "vectors_A": [[-3.7587, 0.0, 0.0], [1.8793, -6.233, 0.0], [1.8793, -2.8332, 1.6027]], "atoms_A": [["Co", 1.879, 0.636, 0.399], ["Si", 1.879, 1.769, 2.402], ["Si", 1.879, 4.036, 6.409]]}, "atoms_between_A": [["Si", 3.758, 3.468, 3.211], ["Si", 7.516, 3.468, 3.209], ["Co", 7.514, 1.195, 3.596], ["Co", 3.761, 1.196, 3.597], ["Si", 5.639, 5.162, 4.014], ["Si", 1.877, 5.164, 4.012], ["Si", 5.639, 0.63, 4.794], ["Si", 1.878, 0.619, 4.775], ["Co", 3.756, 4.6, 5.232], ["Co", 7.518, 4.601, 5.229], ["Si", 7.514, 2.333, 5.586], ["Si", 3.769, 2.328, 5.596], ["Si", 1.878, 4.042, 6.431], ["Si", 5.637, 4.043, 6.437], ["Co", 1.873, 1.737, 6.758], ["Co", 5.653, 1.749, 6.798], ["Si", 7.531, 5.72, 7.236], ["Si", 3.747, 5.713, 7.25], ["Si", 3.756, 1.174, 7.947], ["Si", 7.524, 1.187, 8.002], ["Co", 5.641, 5.179, 8.488], ["Co", 1.872, 5.171, 8.518], ["Si", 1.864, 2.857, 8.689], ["Si", 5.65, 2.899, 8.757], ["Si", 7.436, 4.626, 9.701], ["Si", 3.849, 4.589, 9.746], ["Co", 3.751, 2.257, 9.91], ["Co", 7.529, 2.351, 10.039], ["Si", 7.517, 0.084, 10.507], ["Si", 5.648, 6.196, 10.571], ["Co", 1.851, 3.996, 10.745], ["Si", 1.925, 1.653, 10.98], ["Si", 5.629, 1.684, 10.994], ["Co", 3.686, 5.83, 11.912], ["Co", 7.604, 5.604, 12.029], ["Si", 7.655, 3.233, 12.179], ["Ag", 3.961, 3.31, 12.291], ["Si", 5.64, 1.414, 13.281], ["Si", 1.901, 1.428, 13.313], ["Si", 5.631, 5.891, 13.392], ["Si", 1.922, 6.032, 13.596], ["Co", 7.531, 2.175, 14.205], ["Si", 7.524, 4.445, 14.439], ["Co", 3.776, 1.803, 14.428], ["Si", 3.762, 4.21, 14.592], ["Si", 5.675, 2.704, 15.479], ["Si", 1.882, 2.667, 15.498], ["Co", 5.639, 5.054, 15.6], ["Co", 1.896, 4.971, 15.644], ["Si", 7.528, 1.004, 16.221], ["Si", 3.765, 0.976, 16.438], ["Si", 7.547, 5.541, 16.954], ["Si", 3.75, 5.533, 16.968], ["Co", 5.67, 1.59, 17.463], ["Co", 1.865, 1.56, 17.484], ["Si", 5.652, 3.891, 17.758], ["Si", 1.879, 3.868, 17.769], ["Si", 7.526, 2.164, 18.658], ["Si", 3.766, 2.164, 18.663], ["Co", 3.766, 4.425, 18.975], ["Co", 7.522, 4.437, 18.977], ["Si", 5.65, 0.455, 19.45], ["Si", 1.882, 0.443, 19.465], ["Si", 5.643, 4.989, 20.209], ["Si", 1.886, 4.991, 20.207], ["Co", 7.522, 1.026, 20.645], ["Co", 3.768, 1.022, 20.639], ["Si", 3.765, 3.304, 21.02], ["Si", 7.523, 3.307, 21.013]], "upper_crystal": {"fills_the_heights_above_A": 21.428, "vectors_A": [[3.7587, 0.0, 0.0], [-1.8793, 6.233, 0.0], [-1.8793, 2.8332, 1.6027]], "atoms_A": [["Co", 7.524, 5.568, 12.614], ["Si", 7.524, 4.435, 14.617], ["Si", 7.524, 2.168, 18.624]]}}, "run_times": ["r²SCAN relaxation between two leads, in our DFT code (121 atoms): 16 s on one H200.", "r²SCAN relaxation of a bicrystal and its third vector, in our DFT code, 2 runs (90 to 180 atoms): 173 to 857 s each on 32 vCPUs (Intel Xeon).", "r²SCAN relaxation of a bicrystal and its third vector, in our DFT code, 2 runs (90 to 180 atoms): 11 to 14 s each on one H200.", "r²SCAN relaxation between two leads, in our DFT code, 2 runs (121 to 242 atoms): 311 to 345 s each on 32 vCPUs (AMD EPYC, Intel Xeon).", "r²SCAN transmission in our DFT code, 2 runs (181 to 362 atoms): 146 to 338 s each on one H100.", "PBEsol transmission in our DFT code, 2 runs (181 to 362 atoms): 100 to 305 s each on one H100.", "LAK transmission in our DFT code, 2 runs (181 to 362 atoms): 137 to 407 s each on one H100.", "r²SCAN transmission in our DFT code (181 atoms): 1,387 s on 32 vCPUs (AMD EPYC).", "PBEsol transmission in our DFT code (181 atoms): 5,811 s on 32 vCPUs (Intel Xeon).", "LAK transmission in our DFT code (181 atoms): 3,809 s on 32 vCPUs (AMD EPYC)."]}